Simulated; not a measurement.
{"formula": "PbVO3Cl", "space_group": "Pnma", "property": "formation and cohesive energy", "units": {"formation energy": "eV per atom", "cohesive energy": "eV per atom"}, "notes": ["The measured volume is a single paper's, mostly at room temperature, and other papers' can differ from it by 1 or 2%.", "These energies are for 0 K, without zero-point motion, and without spin–orbit coupling unless their method names it.", "The starting structure is a measured one from the Crystallography Open Database, with 24 atoms in the primitive cell.", "The ground states with a U are in PBE+U (U = 2.4 eV on V).", "A method without structure_from relaxed the crystal itself. Its time sums all of its runs on this crystal, with any search of magnetic orders. A method with structure_from starts from that ground state, whose runs its time leaves out, and so does one with relaxed_again_from, which then relaxes the crystal by its own method. Runs on elements and free atoms, which many crystals share, are mostly left out too. Machines differ, so like runs' times can differ severalfold. K-points are counted before symmetry."], "caution": "Some of these results are doubtful; see the notes after them.", "calculated": {"the local density approximation": [{"method": "LDA", "program": "our DFT code", "notes": ["Its PAW files were made for PBE, and in tests two programs' LDA formation energies typically differed by 0.01 eV per atom, and by 0.02 in oxides."], "values": {"formation energy": -2.131}, "volume_above_measured_percent": -6.3, "vCPU_hours": 0.28, "longest_run": "Our DFT code, LDA single point (24 atoms, 36 k-points, spin-polarised): 45 s on 4 vCPUs (Intel Xeon)"}], "GGAs": [{"method": "BLYP", "program": "our DFT code", "caution": "Some of these results are doubtful; see the notes after them.", "values": {"formation energy": -2.004}, "volume_above_measured_percent": 30.4, "vCPU_hours": 0.35, "longest_run": "Our DFT code, BLYP single point (24 atoms, 36 k-points, spin-polarised): 42 s on 4 vCPUs (Intel Xeon)", "notes_on_the_results": {"notes": ["Its relaxation moved far from the starting structure, so its bonding may differ from the real crystal's."]}}, {"method": "PBE", "program": "VASP 6.6.1", "values": {"formation energy": -1.894}, "volume_above_measured_percent": 10.6}, {"method": "PBE", "program": "our DFT code", "values": {"formation energy": -1.895}, "volume_above_measured_percent": 10.3, "vCPU_hours": 0.29, "longest_run": "Our DFT code, PBE single point (24 atoms, 36 k-points, spin-polarised): 32 s on 4 vCPUs (AMD EPYC)"}, {"method": "PBEsol", "program": "our DFT code", "values": {"formation energy": -1.926}, "volume_above_measured_percent": -1.0, "vCPU_hours": 0.35, "longest_run": "Our DFT code, PBEsol single point (24 atoms, 36 k-points, spin-polarised): 43 s on 4 vCPUs (Intel Xeon)"}, {"method": "PBEsol", "program": "VASP 6.6.1", "values": {"formation energy": -1.929}, "volume_above_measured_percent": -0.9}, {"method": "revPBE", "program": "our DFT code", "caution": "Some of these results are doubtful; see the notes after them.", "values": {"formation energy": -1.801}, "volume_above_measured_percent": 44.0, "vCPU_hours": 0.45, "longest_run": "Our DFT code, revPBE single point (24 atoms, 36 k-points, spin-polarised): 43 s on 4 vCPUs (Intel Xeon)", "notes_on_the_results": {"notes": ["Its relaxation moved far from the starting structure, so its bonding may differ from the real crystal's."]}}, {"method": "RPBE", "program": "our DFT code", "caution": "Some of these results are doubtful; see the notes after them.", "values": {"formation energy": -1.815}, "volume_above_measured_percent": 45.4, "vCPU_hours": 0.38, "longest_run": "Our DFT code, RPBE single point (24 atoms, 36 k-points, spin-polarised): 44 s on 4 vCPUs (Intel Xeon)", "notes_on_the_results": {"notes": ["Its relaxation moved far from the starting structure, so its bonding may differ from the real crystal's."]}}], "GGAs with dispersion forces": [{"method": "BEEF-vdW", "program": "VASP 6.6.1", "values": {"formation energy": -1.942}, "volume_above_measured_percent": 15.2}, {"method": "optB86b-vdW", "program": "VASP 6.6.1", "values": {"formation energy": -2.05}, "volume_above_measured_percent": 0.0}, {"method": "optB88-vdW", "program": "VASP 6.6.1", "values": {"formation energy": -2.119}, "volume_above_measured_percent": 1.5}, {"method": "PBE+D3", "program": "our DFT code", "values": {"formation energy": -1.921}, "volume_above_measured_percent": 1.5, "vCPU_hours": 0.33, "longest_run": "Our DFT code, PBE+D3 single point (24 atoms, 36 k-points, spin-polarised): 43 s on 4 vCPUs (Intel Xeon)"}, {"method": "rev-vdW-DF2", "program": "VASP 6.6.1", "values": {"formation energy": -2.033}, "volume_above_measured_percent": 0.8}, {"method": "revPBE+D3", "program": "our DFT code", "values": {"formation energy": -1.838}, "volume_above_measured_percent": 1.5, "vCPU_hours": 0.29, "longest_run": "Our DFT code, revPBE+D3 single point (24 atoms, 36 k-points, spin-polarised): 30 s on 4 vCPUs (AMD EPYC)"}, {"method": "rVV10", "program": "VASP 6.6.1", "values": {"formation energy": -2.075}, "volume_above_measured_percent": 2.5}, {"method": "vdW-DF-cx", "program": "VASP 6.6.1", "values": {"formation energy": -1.987}, "volume_above_measured_percent": -1.5}, {"method": "vdW-DF2", "program": "VASP 6.6.1", "values": {"formation energy": -2.188}, "volume_above_measured_percent": 10.8}, {"method": "vdW-DF3-opt2", "program": "VASP 6.6.1", "values": {"formation energy": -2.062}, "volume_above_measured_percent": -0.3}], "meta-GGAs": [{"method": "LAK", "program": "VASP 6.6.1", "values": {"formation energy": -2.189}, "volume_above_measured_percent": 5.2, "notes_on_the_results": {"notes": ["Its formation energy is from fcc Pb (space group Fm-3m), bcc V (space group Im-3m, antiferromagnetic in LAK, unlike the real metal), O₂ molecules and Cl₂ molecules."]}}, {"method": "MS2", "program": "VASP 6.6.1", "values": {"formation energy": -1.92}, "volume_above_measured_percent": 0.5}, {"method": "revTPSS", "program": "VASP 6.6.1", "notes": ["In our tests this functional took one or more elements, which it isn't run on, to energies that seem too low by over 0.1 eV per atom. A compound could do the same."], "values": {"formation energy": -1.86}, "volume_above_measured_percent": 0.5}, {"method": "r²SCAN", "program": "our DFT code", "values": {"formation energy": -2.089, "cohesive energy": 4.97}, "volume_above_measured_percent": 1.7, "vCPU_hours": 0.39, "longest_run": "Our DFT code, r²SCAN relaxation (24 atoms, 36 k-points, 9 steps): 34 s on 16 vCPUs (Intel Xeon)"}, {"method": "r²SCAN", "program": "VASP 6.6.1", "values": {"formation energy": -2.095, "cohesive energy": 4.95}, "volume_above_measured_percent": 1.6}, {"method": "r²SCAN", "program": "ABINIT 10.8.3", "notes": ["With this program's PAW files, the formation energies of some oxides, nitrides and fluorides lay 0.04 to 0.07 eV per atom from another program's in tests."], "values": {"formation energy": -2.063}, "volume_above_measured_percent": 1.7}, {"method": "r²SCAN+D3", "program": "our DFT code", "values": {"formation energy": -2.104}, "volume_above_measured_percent": -0.8, "vCPU_hours": 0.41, "longest_run": "Our DFT code, r²SCAN+D3 single point (24 atoms, 36 k-points, spin-polarised): 56 s on 4 vCPUs (Intel Xeon)"}, {"method": "r²SCAN+D4", "program": "our DFT code", "values": {"formation energy": -2.135}, "volume_above_measured_percent": 0.8, "vCPU_hours": 0.37, "longest_run": "Our DFT code, r²SCAN+D4 single point (24 atoms, 36 k-points, spin-polarised): 34 s on 4 vCPUs (AMD EPYC)"}, {"method": "r²SCAN+rVV10", "program": "our DFT code", "values": {"formation energy": -2.136, "cohesive energy": 5.12}, "volume_above_measured_percent": -1.8, "vCPU_hours": 0.52, "longest_run": "Our DFT code, r²SCAN+rVV10 relaxation (24 atoms, 36 k-points, 9 steps): 18 s on 16 vCPUs (AMD EPYC)"}, {"method": "SCAN", "program": "VASP 6.6.1", "values": {"formation energy": -2.072}, "volume_above_measured_percent": 0.5, "notes_on_the_results": {"notes": ["Its formation energy is from fcc Pb (space group Fm-3m), bcc V (space group Im-3m, ferromagnetic in SCAN, unlike the real metal), O₂ molecules and Cl₂ molecules."]}}, {"method": "r²SCAN+rVV10, corrected for spin–orbit coupling", "program": "our DFT code", "structure_from": "r²SCAN+rVV10", "spin_orbit_shift_from": {"formation energy": "r²SCAN+rVV10+SOC in our DFT code"}, "values": {"formation energy": -2.08}, "vCPU_hours": 0.08, "longest_run": "Our DFT code, r²SCAN+rVV10+SOC single point with band energies (24 atoms, 16 k-points, bands at 14 k-points): 18 s on 16 vCPUs (AMD EPYC)"}, {"method": "r²SCAN, corrected for spin–orbit coupling", "program": "our DFT code", "structure_from": "r²SCAN", "spin_orbit_shift_from": {"formation energy": "r²SCAN+SOC in our DFT code"}, "values": {"formation energy": -2.032}, "vCPU_hours": 0.18, "longest_run": "Our DFT code, r²SCAN+SOC single point with band energies (24 atoms, 16 k-points, bands at 14 k-points): 21 s on 16 vCPUs (Intel Xeon)"}], "functionals with a Hubbard U": [{"method": "PBE+U", "program": "our DFT code", "is_fitted_to_such_measurements": true, "notes": ["The reference energies of O₂, F₂, Cl₂ and each metal with a U, and most values of U, were fitted to measured formation enthalpies, which may have included this crystal's."], "values": {"formation energy": -2.01}, "volume_above_measured_percent": 10.3, "vCPU_hours": 0.41, "longest_run": "Our DFT code, PBE+U single point (24 atoms, 36 k-points, spin-polarised): 35 s on 4 vCPUs (AMD EPYC)"}], "hybrid functionals": [{"method": "B3LYP", "program": "our DFT code", "caution": "Some of these results are doubtful; see the notes after them.", "values": {}, "volume_above_measured_percent": 20.4, "vCPU_hours": 1.3, "longest_run": "Our DFT code, B3LYP relaxation (24 atoms, 18 k-points, 10 steps): 85 s on 16 vCPUs (AMD EPYC)"}, {"method": "HSE06", "program": "our DFT code", "values": {"formation energy": -1.934}, "volume_above_measured_percent": 8.5, "vCPU_hours": 1.2, "longest_run": "Our DFT code, HSE06 relaxation (24 atoms, 18 k-points, 8 steps): 76 s on 16 vCPUs (AMD EPYC)", "notes_on_the_results": {"notes": ["Its formation energy is from fcc Pb (space group Fm-3m), bcc V (space group Im-3m, ferromagnetic in the lowest state that our search found in HSE06, unlike the real metal; the moments lower it by about 35 meV per atom), O₂ molecules and Cl₂ molecules."]}}, {"method": "HSE06+D3", "program": "our DFT code", "values": {"formation energy": -1.926}, "volume_above_measured_percent": -1.8, "vCPU_hours": 1.1, "longest_run": "Our DFT code, HSE06+D3 relaxation (24 atoms, 18 k-points, 7 steps): 97 s on 16 vCPUs (Intel Xeon)", "notes_on_the_results": {"notes": ["Its formation energy is from fcc Pb (space group Fm-3m), bcc V (space group Im-3m, ferromagnetic in the lowest state that our search found in HSE06+D3, unlike the real metal; the moments lower it by about 35 meV per atom), O₂ molecules and Cl₂ molecules."]}}, {"method": "HSEsol", "program": "our DFT code", "values": {"formation energy": -1.971}, "volume_above_measured_percent": -0.8, "vCPU_hours": 3.6, "longest_run": "Our DFT code, HSEsol relaxation (24 atoms, 18 k-points, 9 steps): 8.5 min on 16 vCPUs (AMD EPYC)", "notes_on_the_results": {"notes": ["Its formation energy is from fcc Pb (space group Fm-3m), bcc V (space group Im-3m, ferromagnetic in the lowest state that our search found in HSEsol, unlike the real metal), O₂ molecules and Cl₂ molecules."]}}, {"method": "PBE0", "program": "our DFT code", "values": {}, "volume_above_measured_percent": 7.6, "vCPU_hours": 1.2, "longest_run": "Our DFT code, PBE0 relaxation (24 atoms, 18 k-points, 8 steps): 95 s on 16 vCPUs (AMD EPYC)"}, {"method": "r²SCAN0", "program": "our DFT code", "values": {}, "volume_above_measured_percent": 1.6, "vCPU_hours": 1.7, "longest_run": "Our DFT code, r²SCAN0 relaxation (24 atoms, 18 k-points, 6 steps): 4.4 min on 16 vCPUs (AMD EPYC)"}, {"method": "r²SCANh", "program": "our DFT code", "values": {}, "volume_above_measured_percent": 1.7, "vCPU_hours": 1.1, "longest_run": "Our DFT code, r²SCANh relaxation (24 atoms, 18 k-points, 6 steps): 89 s on 16 vCPUs (AMD EPYC)"}, {"method": "HSE06, corrected for spin–orbit coupling", "program": "our DFT code", "structure_from": "HSE06", "spin_orbit_shift_from": {"formation energy": "r²SCAN+SOC in our DFT code"}, "values": {"formation energy": -1.88}, "vCPU_hours": 1.1, "longest_run": "Our DFT code, HSE06+SOC single point with band energies (24 atoms, 18 k-points, bands at 1 k-point): 3.5 min on 16 vCPUs (AMD EPYC)", "notes_on_the_results": {"notes": ["Its formation energy is from fcc Pb (space group Fm-3m), bcc V (space group Im-3m, ferromagnetic in the lowest state that our search found in HSE06, unlike the real metal; the moments lower it by about 35 meV per atom), O₂ molecules and Cl₂ molecules."]}}]}, "without_a_value": [{"methods": ["AM05 in VASP"], "why": "It ran, and gave no value of this that we count. Its report says: Elemental O couldn't be calculated in AM05, so there is no formation energy."}, {"methods": ["r²SCAN-L in VASP"], "why": "Our set-up doesn't run it."}, {"methods": ["OFR2 in VASP"], "why": "Our set-up doesn't run it."}], "notes_on_the_results": {"notes_on_several_methods": [{"methods": ["BLYP", "revPBE", "RPBE", "B3LYP"], "note": "Its layers, chains or molecules are all but unbound in this functional, so its volume probably depends on where the relaxation stopped."}]}}